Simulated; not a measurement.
{"formula": "Ba3Zn2", "space_group": "P4/mmm", "property": "electric field gradients and quadrupole couplings", "method": {"name": "r²SCAN", "program": "dft", "known_error": "These runs use the DFT code's usual PAW data, as the ground state did."}, "notes": ["The gradients are for atoms at rest. Vzz is the tensor's principal value of largest size. A coupling is the size of eQVzz/h, for the isotope's tabulated quadrupole moment Q (Stone, IAEA, INDC(NDS)-0833, 2021). A site's number counts its element's sites in the structure's order.", "The gradients are those of the magnetic state, whose order, uneven filling of the orbitals or slight distortion can give a site a gradient or an asymmetry that the structure's symmetry forbids. Where it makes a site's atoms differ, the largest is given. An NQR line leaves out the hyperfine field of that order, which would split it."], "caution": "Some of these results are doubtful; see the notes after them.", "values": {"sites": {"Ba1": {"Vzz_1e21_V_per_m2": 0.22, "asymmetry": 0.0, "isotope": "137Ba", "quadrupole_coupling_size_MHz": 1.25, "highest_NQR_line_MHz": 0.627}, "Ba2": {"Vzz_1e21_V_per_m2": -5.54, "asymmetry": 0.0, "isotope": "137Ba", "quadrupole_coupling_size_MHz": 31.6, "highest_NQR_line_MHz": 15.8}, "Ba3": {"Vzz_1e21_V_per_m2": 0.69, "asymmetry": 0.0, "isotope": "137Ba", "quadrupole_coupling_size_MHz": 3.95, "highest_NQR_line_MHz": 1.98}, "Ba4": {"Vzz_1e21_V_per_m2": -1.22, "asymmetry": 0.0, "isotope": "137Ba", "quadrupole_coupling_size_MHz": 6.96, "highest_NQR_line_MHz": 3.48}, "Zn1": {"Vzz_1e21_V_per_m2": -0.15, "asymmetry": 0.0, "Vzz_axis": "along c", "isotope": "67Zn", "quadrupole_coupling_size_MHz": 0.436, "highest_NQR_line_MHz": 0.131}, "Zn2": {"Vzz_1e21_V_per_m2": 0.85, "asymmetry": 0.0, "Vzz_axis": "along c", "isotope": "67Zn", "quadrupole_coupling_size_MHz": 2.51, "highest_NQR_line_MHz": 0.754}}}, "structure": {"cell": {"a": 4.117, "c": 23.521}, "sites": [["Ba", "1a", 0, 0, 0], ["Ba", "1d", 0.5, 0.5, 0.5], ["Ba", "2g", 0, 0, 0.1736], ["Ba", "2g", 0, 0, 0.3421], ["Zn", "2h", 0.5, 0.5, 0.0853], ["Zn", "2h", 0.5, 0.5, 0.2613]], "relaxed_in": "r²SCAN", "starting_structure": "a calculated one from the Alexandria database"}, "ground_state": {"method": "r²SCAN", "program": "dft", "energy_above_hull_meV_per_atom": 36, "magnetic_order": "ferromagnetic", "kind_of_order_is_decided_in_this_method": false}, "notes_on_the_results": {"notes": ["At Zn1, a coarser mesh of k-points changes the gradient by 6%.", "At Ba1, Ba2, Ba3 and Ba4, a coarser mesh of k-points may change the gradient by up to a quarter, or by 0.04 × 10²¹ V/m² where it is small.", "The remaining notes are on the crystal's structure and ground state.", "The magnetic order is undecided, since a rougher run with opposed spins, which are slight within the atomic spheres, ended near or below parallel spins and wasn't followed up. DFT often gives a metal weak moments that the real one lacks, so this one's may not be real."]}, "run_times": {"this_property": ["r²SCAN single point with electric field gradients (10 atoms, 1,024 k-points, spin-polarised): 62 s on 16 vCPUs (Intel Xeon).", "r²SCAN single point with electric field gradients on a coarser k-mesh as a check (10 atoms, 484 k-points, spin-polarised): 3.9 min on 4 vCPUs (Intel Xeon).", "Together these used 32 vCPU-minutes."]}}